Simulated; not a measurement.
{"formula": "KLiO", "space_group": "Cmce", "property": "dielectric response", "method": {"name": "r²SCAN perturbation theory, at 0 K", "program": "dft", "known_error": "In our tests against measurements, in r²SCAN, electronic permittivities of main-group and closed-shell compounds were typically 4% too high (65 crystals), and static ones under 20 were 4% off (85, mostly measured at room temperature)."}, "notes": ["The indices and the reflectance, at normal incidence, hold well below the gap and above the vibrations, and the polarisability is by Clausius and Mossotti's relation. A single permittivity is a mean over directions, and the single index and the reflectance follow from the mean electronic permittivity. The principal indices are listed lowest first, and the birefringence is their spread.", "Tensors have x along a and y in the plane of a and b, and a Born tensor is that of the atom at its site's listed position, with a row for each direction of the field.", "The listed frequencies are harmonic, at Γ and transverse, with each degenerate set given once. Stability away from Γ wasn't calculated.", "The remaining notes are on the crystal's structure and ground state.", "The gap in r²SCAN is typically 20 to 30% too narrow, by our tests."], "caution": "Some of these results are doubtful; see the notes after them.", "structure": {"cell": {"a": 8.586, "b": 6.357, "c": 6.392}, "sites": [["K", "8d", 0.1771, 0, 0], ["Li", "8f", 0, 0.1249, 0.3739], ["O", "8f", 0, 0.1699, 0.6668]], "relaxed_in": "r²SCAN", "starting_structure": "a calculated one from the Materials Project"}, "values": {"static_permittivity": 9.29, "electronic_permittivity": 2.84, "ionic_permittivity": 6.45, "refractive_index": 1.68, "principal_refractive_indices": [1.647, 1.654, 1.749], "birefringence": 0.102, "reflectance_below_the_gap": 0.065, "electronic_polarisability_Å3_per_formula_unit": 3.95, "static_permittivity_tensor": [[12.1, 0, 0], [0, 7.81, 0], [0, 0, 7.99]], "electronic_permittivity_tensor": [[3.06, 0, 0], [0, 2.74, 0], [0, 0, 2.71]], "born_charges_e": [{"site": "K", "mean": 1.07, "tensor": [[1.13, 0, 0], [0, 1.05, -0.02], [0, 0.01, 1.04]]}, {"site": "Li", "mean": 0.83, "tensor": [[0.61, 0, 0], [0, 0.94, 0], [0, 0.01, 0.94]]}, {"site": "O", "mean": -1.9, "tensor": [[-1.74, 0, 0], [0, -1.99, -0.01], [0, -0.02, -1.98]]}], "infrared_active_frequencies_cm-1": [96, 148, 160, 165, 168, 367, 370, 451, 547, 554, 592, 593], "permittivity_that_each_adds": [0.13, 2.79, 0.4, 1.27, 0.93, 0.04, 0.05, 0.21, 0.02, 0.04, 0.29, 0.27], "other_optical_frequencies_cm-1": [24, 99, 104, 105, 118, 132, 158, 161, 164, 173, 203, 377, 378, 385, 402, 437, 489, 499, 502, 674, 677], "highest_polar_longitudinal_frequency_cm-1": 694}, "ground_state": {"method": "r²SCAN", "program": "dft", "energy_above_hull_meV_per_atom": 8, "magnetic_order": "none"}, "notes_on_the_results": {"notes": ["Of the 6.45 that the ions add to the mean permittivity, 2.79 comes from the vibration at 148 cm⁻¹ (kinetic energy 62% O and 34% K), 1.27 from that at 165 cm⁻¹ (47% O, 39% K and 14% Li) and 0.93 from that at 168 cm⁻¹ (55% K, 35% O and 10% Li). The lowest vibration that adds 0.1 or more is at 96 cm⁻¹ (97% K), and adds 0.13. The polar vibrations' mean frequency, weighted by what each adds and taken over inverse squares, is 164 cm⁻¹.", "The lowest optical vibration's kinetic energy is 49% K and 48% O, and the highest one's 83% Li and 17% O.", "The lowest vibration at Γ, at 24 cm⁻¹, is too near zero to tell whether the crystal would distort.", "The structure's symmetry forbids piezoelectricity."]}, "run_times": {"this_property": ["r²SCAN DFPT Γ-point phonons, permittivity and Born charges with their ground state (12 atoms, 60 k-points, further k-points of its own for the field's response): 21 s on 16 vCPUs (AMD EPYC)."]}}